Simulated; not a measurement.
{"formula": "BiAlTeO6", "space_group": "P-31c", "property": "Seebeck coefficient against doping and temperature", "of": {"carriers": "electrons"}, "method": {"name": "Boltzmann equation at a constant relaxation time, on r²SCAN's bands with spin–orbit coupling", "program": "The DFT code and BoltzTraP2 26.3.1", "known_error": "In our only tests with gaps over 1 eV in r²SCAN, on three oxides and TiCoSb, whose gaps reach 2.2 eV, it fell short of all 14 measured coefficients, typically by a third. Our checks add no k-points between the lines that a note describes, so a value can occasionally be off by several times what they show, above all where many bands cross near an edge, as in a supercell."}, "notes": ["Each mass is that of one parabolic band with as many electrons and the same conductivity or Seebeck coefficient.", "The values without an axis are for grains of all orientations side by side.", "While one sign of carrier conducts, the coefficient depends on how the relaxation time changes with energy, and not on its length. The second set of values has scattering in proportion to the density of states, which in doped crystals missed measurements by more, nearly always falling short, and sometimes had the wrong sign.", "Doping only moves the Fermi level in the static crystal's bands, which is crude at 10²¹ per cm³. Phonon drag and polarons are left out, and whether the crystal can be so doped or so heated isn't calculated.", "The remaining notes are on the crystal's structure and ground state.", "With spin–orbit coupling a gap in r²SCAN is usually too narrow, so it needn't be nearer the real one than the gap without."], "caution": "Some of these results are doubtful; see the notes after them.", "structure": {"cell": {"a": 5.078, "c": 10.037}, "sites": [["Bi", "2b", 0, 0, 0], ["Al", "2c", "1/3", "2/3", 0.25], ["Te", "2d", "2/3", "1/3", 0.25], ["O", "12i", 0.0024, 0.3749, 0.1447]], "relaxed_in": "r²SCAN", "starting_structure": "a calculated one from the Alexandria database"}, "values": {"net_doping_per_cm3": [1e+18, 1e+19, 1e+20, 1e+21], "seebeck_coefficient_microvolt_per_K": {"300 K": [-406, -215, -76, -48], "600 K": [-517, -323, -162, -82], "900 K": [-607, -411, -233, -105]}, "seebeck_coefficient_with_scattering_by_density_of_states_microvolt_per_K": {"300 K": [-356, -168, -30, 20], "600 K": [-442, -246, -71, 31], "900 K": [-506, -309, -123, 14]}, "seebeck_coefficient_by_axis_microvolt_per_K": {"a": {"300 K": [-405, -215, -75, -46], "600 K": [-515, -321, -159, -80], "900 K": [-604, -408, -229, -102]}, "c": {"300 K": [-406, -216, null, -52], "600 K": [-522, -328, -169, -87], "900 K": [-616, -420, -242, -111]}}, "conductivity_over_relaxation_time_1e18_per_ohm_m_s": {"300 K": [0.053, 0.52, 4.6, 27], "600 K": [0.046, 0.45, 4.0, 23], "900 K": [0.035, 0.34, 3.1, 19]}, "conductivity_over_relaxation_time_by_axis_1e18_per_ohm_m_s": {"a": {"300 K": [0.055, 0.54, 4.7, 26], "600 K": [0.047, 0.47, 4.1, 23], "900 K": [0.035, 0.35, 3.1, 19]}, "c": {"300 K": [0.049, 0.48, 4.3, 28], "600 K": [0.043, 0.43, 3.8, 24], "900 K": [0.034, 0.33, 3.1, 20]}}, "fermi_level_above_the_conduction_band_bottom_eV": {"300 K": [-0.06, 0.01, 0.14, 0.35], "600 K": [-0.17, -0.05, 0.1, 0.32], "900 K": [-0.34, -0.16, 0.04, 0.28]}, "conductivity_mass_in_electron_masses": {"300 K": [0.53, 0.54, 0.61, 1.0], "600 K": [0.61, 0.62, 0.7, 1.2], "900 K": [0.81, 0.82, 0.91, 1.5]}, "seebeck_mass_in_electron_masses": {"300 K": [0.51, 0.51, 0.57, 1.6], "600 K": [0.6, 0.61, 0.74, 1.4], "900 K": [0.81, 0.82, 0.91, 1.3]}, "highest_power_factor_over_relaxation_time_1e10_W_per_m_K2_s": {"300 K": 6.2, "600 K": 17, "900 K": 23}, "doping_at_that_power_factor_per_cm3": {"300 K": 1e+21, "600 K": 7e+20, "900 K": 5e+20}, "seebeck_coefficient_at_that_power_factor_microvolt_per_K": {"300 K": -48, "600 K": -97, "900 K": -137}, "with_a_coefficient_of_at_least_100_microvolt_per_K": {"highest_power_factor_over_relaxation_time_1e10_W_per_m_K2_s": {"300 K": 2.8, "600 K": 16}, "doping_at_that_power_factor_per_cm3": {"300 K": 3e+19, "600 K": 6e+20}, "seebeck_coefficient_at_that_power_factor_microvolt_per_K": {"300 K": -131, "600 K": -101}}, "gap_of_these_bands_eV": 2.58}, "ground_state": {"method": "r²SCAN", "program": "dft", "energy_above_hull_meV_per_atom": 0, "magnetic_order": "none"}, "notes_on_the_results": {"notes": ["The bands have a gap of 2.58 eV, against a gap of 3.00 eV without spin–orbit coupling.", "Within 0.3 eV of their bottom, the conduction bands have minima at Γ (one valley) and at a point near k = (0.33, 0.33, 0.39) (2 valleys, 0.22 eV higher). Here k is in the reciprocal axes of the conventional cell. Valleys with a barrier of under 15 meV between them count as one. Where two bands cross, the interpolation can make the crossing look like a valley.", "The sums count the calculated bands' states within 1.2 eV of the band edges, with BoltzTraP2's limit on the Fermi function's argument (fd._FD_XMAX) set to 60. For the second set, our script finds the mean squared velocity at each energy in bins of 0.005 meV, on up to eight randomly shifted k-meshes.", "BoltzTraP2 interpolated the bands from 399 k-points that symmetry leaves distinct, and misses further points near the edges by about 1 meV. The crystal's lattice planes lie up to 10.0 Å apart, so each k-point near a band edge was put on a line of 16 across the zone, at right angles to those planes. As a check, the sums were repeated with lines of half as many, and with a Fourier series that is smoother from one line to the next, each time with other random shifts. That changes the given tables of Seebeck coefficients and conductivities by 5% or less, with a coefficient's size taken as at least 86 μV/K and at most 500. Any that it changes by over 5%, or doesn't give, is null, as is an axis's coefficient wherever its conductivity is. So is any mass or power factor that rests on one, or itself changes by over 10%, or whose best doping isn't settled.", "The highest power factor is sought among the dopings of 10¹⁷ to 10²¹ per cm³ that give the coefficient the carriers' own sign, and leave the Fermi level within 0.5 eV of the gap. At 300 K it is still rising at one of those limits. At 300 and 600 K its coefficient is under 100 μV/K in size, so the carriers' own conduction of heat would leave a poor thermoelectric.", "The remaining notes are on the crystal's structure and ground state.", "Without spin–orbit coupling, a wide gap in r²SCAN of an oxide of Bi is typically within about 10% of the measured edge of absorption."]}, "run_times": {"this_property": ["r²SCAN+SOC single point with band energies, 3 runs (18 atoms, 48 k-points): from 15 s (bands at 18 k-points) to 45 s (bands at 106 k-points) on 16 vCPUs (Intel Xeon), summing to 83 s.", "r²SCAN+SOC single point with band energies, 2 runs (18 atoms, 48 k-points, bands at 137 k-points): 42 to 67 s each on 16 vCPUs (Intel Xeon).", "BoltzTraP2, band interpolation and Boltzmann transport, 3 runs (18 atoms, 5 bands): from 11 s to 15 s (both of those: 399 irreducible k-points) on 4 vCPUs (AMD EPYC), summing to 40 s.", "BoltzTraP2, band interpolation and search for valleys (18 atoms, 5 bands, 131 irreducible k-points): 3 s on 4 vCPUs (AMD EPYC).", "Together these used 54 vCPU-minutes."]}}